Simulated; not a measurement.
{"material": "NbN on InGaP₂(001)", "family": "semiconductors under one contact", "design": {"semiconductor": "InGaP2", "face": "(001)", "contact": "NbN"}, "name": "NbN on InGaP₂(001)", "semiconductor": "InGaP2", "semiconductor_face": "(001)", "contact": "NbN", "contact_structure": "rock salt", "contact_space_group": "Fm-3m", "spin": "none, so any magnetic order is left out", "terminating_element": null, "segregated_element": null, "method": "Periodic cells of alternating semiconductor and contact, each with two interfaces and its own orientation of the contact, which takes the strain. The learned potential PET-MAD chose each cell's endings and arrangement. Our DFT code then relaxed all but the semiconductor's middle in r²SCAN (PAW, 480 eV). A barrier joins r²SCAN's Fermi level to the bulk's HSE06 band edges through the electrostatic potential in that middle, with spin–orbit coupling in the valence edge. It and the interface energy are means of the cell's two interfaces. The interface energy is against the bulk semiconductor and a bulk supercell of the strained contact that is free to distort, at the chemical potentials given, which are in the middle of any range that is left free, and against the pure element for any added atoms. That supercell has the area in which the cell was searched, and is at least 8 Å thick. The interface energy with no reservoir has each cell at the potentials that favour it least, of those that the two crystals allow with the difference between the two mixed elements held as given. A relaxation has settled once its forces are under 0.12 eV/Å and the next step promises under 0.03 eV, or once they are under 0.35 eV/Å and two steps have gained under 0.03 eV.", "check_against_measurements": {"summary": "The calculated electron barriers were compared with 84 published values, for cleanly laid metals and a few silicides on 16 semiconductors, and their difference between two semiconductors under one contact was 0.42 eV off (root mean square), or 0.38 eV without two partly finished cases. Diamond, SiC, GaN and ZnO were then set aside, as their barriers had been 0.6 to 1.2 eV off in separate checks of changing the contact, and on the other eleven it was 0.30 eV off, against 0.58 eV for predicting none, with barriers that were 0.16 eV too low on average, and nearly 0.4 eV on ZnS, ZnTe and CdTe. The difference between two contacts on one III–V crystal was worse than predicting none, and so was that between two nitrides or other such compounds on Si or Ge. On Ge, counting a later comparison, six of the seven contacts that were calculated under 0.35 eV measure 0.49 to 0.60. The ordered alloys, InAs, GaSb, AlSb, AlP, BP, BAs, BeTe, CdSe, the polar faces of CdS, compound contacts on any of these but Si and Ge, hole barriers, interface energies and the effect of changing the face are unchecked.", "properties": {"electron barrier": {"bar": "missed, with an error in a change of 0.42 eV, against a bar of 0.40 and 1.50 for predicting no change, once two partly finished cases are counted", "least_change_taken_as_resolved": "0.45 eV"}}, "failed": {"a barrier's change between two contacts on one III–V crystal": "an error in a change of 0.22 eV, against a bar of 0.40 and 0.17 for predicting no change", "a barrier's change between two nitrides or other such compounds on Si or Ge": "an error in a change of 0.36 eV, against a bar of 0.40 and 0.26 for predicting no change"}}, "notes": ["every interface is clean and at 0 K; the search lets the outer 3 to 4 Å of each crystal mix, which for a reactive metal can take up most or all of the contact, as that may be only 11 Å thick", "the search is short and can miss the lowest arrangement, and the barriers have no image lowering or band bending", "the k-mesh is shifted to leave out the zone's centre, so states at a band's very edge aren't sampled; a negative barrier means that the Fermi level lies in the band, and its size is rough", "VASP supplied the band edges' small steps from the k-mesh to the true extrema, and the spin–orbit shift", "the two mixed elements' chemical potentials differ as the energies of formation of InP and GaP do, or as nearly as the contact allows", "InGaP₂ is an ordered crystal, which stands for the alloy with equal parts"], "caution": "Some of these results are doubtful; see the notes after them.", "electron_barrier_eV": 1.04, "hole_barrier_eV": 0.69, "hse06_band_gap_eV": 1.73, "interface_energy_J_per_m2": 1.19, "interface_energy_with_no_reservoir_J_per_m2": 1.61, "values_are": "means over the cells", "cells_without_a_result": 0, "barrier_standard_error_eV": 0.08, "barrier_standard_error_is": "from the 0.14 eV by which such a contact's cells usually scatter", "chemical_potentials_against_the_elements_eV": {"In": -0.35, "Ga": -0.64, "P": -0.35, "Nb": -1.11, "N": -1.11}, "cells": [{"contact_face": "(100)", "contact_strains_percent": [1.4, 1.4], "area_angstrom2": 80.1, "formula": "Ga20In20N42Nb47P45", "electron_barrier_eV": 1.05, "hole_barrier_eV": 0.69, "interface_energy_J_per_m2": 1.24, "rough_electron_barriers_at_the_semiconductors_upper_and_lower_faces_from_the_field_in_its_middle_eV": [1.13, 0.97], "k_mesh": [4, 4, 1], "largest_force_eV_per_angstrom": 0.129, "relaxation_settled": false, "thickest_mixed_layer_angstrom": 0.0, "contact_atoms": 89, "contact_atoms_over_3.6_angstrom_from_the_semiconductors": 54, "structure_from_the_learned_potential": {"lattice_angstrom": [[4.002, 8.004, 0.0], [-8.004, 4.002, 0.0], [1.002, -5.188, 37.394]], "species": ["N", "N", "N", "N", "N", "N", "N", "Nb", "Nb", "Nb", "N", "Nb", "Nb", "Nb", "Nb", "Nb", "Nb", "Nb", "Nb", "Nb", "Nb", "N", "Nb", "Nb", "N", "N", "P", "P", "P", "P", "P", "In", "In", "In", "In", "In", "P", "P", "P", "P", "P", "Ga", "Ga", "Ga", "Ga", "Ga", "P", "P", "P", "P", "P", "In", "In", "In", "In", "In", "P", "P", "P", "P", "P", "Ga", "Ga", "Ga", "Ga", "Ga", "P", "P", "P", "P", "P", "In", "In", "In", "In", "In", "P", "P", "P", "P", "P", "Ga", "Ga", "Ga", "Ga", "Ga", "P", "P", "P", "P", "P", "In", "In", "In", "In", "In", "P", "P", "P", "P", "P", "Ga", "Ga", "Ga", "Ga", "Ga", "P", "P", "P", "P", "P", "Nb", "N", "Nb", "Nb", "N", "N", "N", "N", "N", "Nb", "Nb", "Nb", "N", "Nb", "Nb", "Nb", "Nb", "Nb", "N", "Nb", "Nb", "Nb", "N", "N", "Nb", "N", "N", "Nb", "N", "N", "N", "Nb", "Nb", "Nb", "Nb", "Nb", "Nb", "Nb", "Nb", "N", "N", "N", "N", "N", "N", "N", "N", "Nb", "Nb", "Nb", "Nb", "Nb", "Nb", "Nb", "Nb", "N", "N", "N", "N", "N", "N", "N", "N"], "cartesian_positions_angstrom": [[1.236, 2.457, -15.064], [-1.648, 1.48, -15.086], [-2.749, 4.545, -15.121], [3.152, 6.517, -14.988], [-0.805, 8.604, -14.94], [0.389, 5.408, -14.972], [-3.56, 7.5, -14.975], [-7.65, 4.354, -15.11], [-0.888, 3.579, -15.075], [-5.598, 8.444, -15.056], [-5.604, 3.524, -15.003], [-4.674, 5.584, -15.117], [1.164, 7.528, -15.006], [-1.595, 6.474, -14.996], [-2.787, 9.583, -14.914], [-3.625, 2.509, -14.895], [-6.735, 6.459, -12.956], [-4.764, 10.626, -12.922], [0.378, 5.315, -12.913], [-3.891, 7.37, -12.918], [-1.62, 1.574, -12.921], [-0.571, 3.436, -12.999], [-0.605, 8.501, -12.857], [-5.753, 3.708, -12.89], [-4.784, 5.543, -12.988], [-7.732, 4.544, -12.904], [-3.606, 2.772, -12.339], [-1.763, 6.3, -12.293], [-2.746, 9.489, -12.114], [1.392, 7.643, -11.54], [-5.764, 8.281, -11.477], [-6.05, 5.775, -9.976], [-1.941, 2.286, -9.937], [-2.004, 5.203, -9.892], [-1.954, 10.738, -9.847], [1.977, 6.052, -9.577], [-4.002, 5.994, -8.446], [-3.972, 2.015, -8.399], [0.017, 1.99, -8.303], [-3.898, 10.061, -8.298], [-0.124, 5.974, -8.28], [-3.997, 4.017, -7.051], [-3.965, 7.972, -7.08], [-0.006, 0.033, -6.963], [0.024, 3.981, -6.982], [-0.047, 8.031, -7.052], [-5.98, 4.006, -5.706], [2.045, 4.0, -5.728], [1.965, 8.006, -5.722], [-2.006, 3.997, -5.713], [-2.012, 8.004, -5.72], [-2.001, 10.005, -4.164], [-6.003, 6.003, -4.164], [2.001, 6.003, -4.164], [-2.001, 2.001, -4.164], [-2.001, 6.003, -4.164], [0.0, 10.005, -2.616], [-4.002, 6.003, -2.616], [-4.002, 10.005, -2.616], [0.0, 2.001, -2.616], [0.0, 6.003, -2.616], [-4.002, 4.002, -1.308], [-4.002, 8.004, -1.308], [0.0, 0.0, -1.308], [0.0, 4.002, -1.308], [0.0, 8.004, -1.308], [-6.003, 4.002, 0.0], [2.001, 4.002, 0.0], [2.001, 8.004, 0.0], [-2.001, 4.002, 0.0], [-2.001, 8.004, 0.0], [-2.001, 10.005, 1.549], [-6.003, 6.003, 1.549], [2.001, 6.003, 1.549], [-2.001, 2.001, 1.549], [-2.001, 6.003, 1.549], [0.0, 10.005, 3.098], [-4.002, 6.003, 3.098], [-4.002, 10.005, 3.098], [0.0, 2.001, 3.098], [0.0, 6.003, 3.098], [-4.002, 4.002, 4.406], [-4.002, 8.004, 4.406], [0.0, 0.0, 4.406], [0.0, 4.002, 4.406], [0.0, 8.004, 4.406], [-6.022, 3.951, 5.709], [1.987, 4.011, 5.709], [2.014, 8.013, 5.698], [-1.992, 3.963, 5.74], [-1.989, 8.041, 5.705], [-6.198, 5.973, 7.198], [-1.919, 6.029, 7.217], [2.123, 6.027, 7.25], [-2.059, 1.951, 7.324], [-1.955, 9.992, 7.345], [-4.091, 6.011, 8.504], [0.133, 6.112, 8.748], [-3.943, 9.969, 8.929], [-0.103, 1.928, 8.932], [0.009, 9.959, 8.982], [-3.977, 4.157, 9.926], [-4.153, 7.822, 10.004], [-0.003, 4.099, 9.992], [-3.889, 11.914, 10.338], [-0.025, 7.915, 10.399], [-2.01, 4.794, 11.124], [-2.2, 7.06, 11.174], [1.894, 3.879, 11.348], [-5.734, 4.285, 11.427], [2.446, 7.417, 12.211], [-5.758, 6.224, 13.3], [-2.756, 2.365, 13.492], [1.499, 5.324, 13.522], [0.357, 8.205, 13.533], [-1.663, 9.347, 13.606], [-0.621, 6.273, 13.606], [-3.732, 5.379, 13.635], [-4.548, 8.314, 13.633], [0.237, 3.288, 13.709], [-4.663, 3.36, 13.64], [-1.779, 4.342, 13.665], [-2.608, 7.409, 13.681], [-6.793, 4.405, 13.829], [-0.801, 1.378, 13.719], [-3.705, 10.372, 13.744], [-2.657, 2.495, 15.734], [-0.668, 6.492, 15.746], [2.259, 7.253, 15.653], [-5.671, 6.437, 15.664], [-3.768, 5.232, 15.8], [-4.691, 8.47, 15.769], [-1.693, 9.18, 15.783], [0.378, 8.464, 15.687], [1.238, 5.254, 15.769], [0.243, 3.257, 15.865], [-0.779, 1.264, 15.759], [-3.632, 10.437, 15.812], [-6.663, 4.487, 15.929], [-4.788, 3.23, 15.727], [-1.639, 4.494, 15.808], [-2.795, 7.232, 15.849], [-3.853, 10.26, 18.007], [-2.534, 7.389, 17.979], [0.164, 8.291, 17.908], [1.451, 5.377, 18.032], [-5.73, 6.217, 17.917], [-4.739, 3.489, 17.887], [-1.672, 4.19, 17.898], [-0.662, 1.46, 17.924], [-3.59, 5.38, 18.074], [-2.804, 2.295, 18.018], [0.411, 3.412, 18.124], [-6.822, 4.251, 18.131], [-1.743, 9.483, 17.99], [-0.638, 6.202, 18.008], [2.262, 7.462, 17.859], [-4.663, 8.165, 17.965], [-4.792, 8.465, 20.116], [-3.565, 5.334, 20.265], [-0.83, 6.367, 20.19], [0.354, 3.203, 20.302], [-6.799, 4.429, 20.272], [-1.556, 9.258, 20.157], [-2.848, 2.294, 20.27], [2.379, 7.188, 20.082], [-4.768, 3.412, 20.118], [0.414, 8.2, 20.055], [-0.846, 1.304, 20.141], [-3.549, 10.316, 20.174], [-2.818, 7.431, 20.13], [-1.645, 4.229, 20.213], [1.153, 5.312, 20.243], [-5.595, 6.337, 20.158]]}, "structure_relaxed_in_r2scan": {"lattice_angstrom": [[4.002, 8.004, 0.0], [-8.004, 4.002, 0.0], [0.691, -5.084, 37.419]], "species": ["N", "N", "N", "N", "N", "N", "N", "Nb", "Nb", "Nb", "N", "Nb", "Nb", "Nb", "Nb", "Nb", "Nb", "Nb", "Nb", "Nb", "Nb", "N", "Nb", "Nb", "N", "N", "P", "P", "P", "P", "P", "In", "In", "In", "In", "In", "P", "P", "P", "P", "P", "Ga", "Ga", "Ga", "Ga", "Ga", "P", "P", "P", "P", "P", "In", "In", "In", "In", "In", "P", "P", "P", "P", "P", "Ga", "Ga", "Ga", "Ga", "Ga", "P", "P", "P", "P", "P", "In", "In", "In", "In", "In", "P", "P", "P", "P", "P", "Ga", "Ga", "Ga", "Ga", "Ga", "P", "P", "P", "P", "P", "In", "In", "In", "In", "In", "P", "P", "P", "P", "P", "Ga", "Ga", "Ga", "Ga", "Ga", "P", "P", "P", "P", "P", "Nb", "N", "Nb", "Nb", "N", "N", "N", "N", "N", "Nb", "Nb", "Nb", "N", "Nb", "Nb", "Nb", "Nb", "Nb", "N", "Nb", "Nb", "Nb", "N", "N", "Nb", "N", "N", "Nb", "N", "N", "N", "Nb", "Nb", "Nb", "Nb", "Nb", "Nb", "Nb", "Nb", "N", "N", "N", "N", "N", "N", "N", "N", "Nb", "Nb", "Nb", "Nb", "Nb", "Nb", "Nb", "Nb", "N", "N", "N", "N", "N", "N", "N", "N"], "cartesian_positions_angstrom": [[1.639, 2.415, -15.172], [-1.356, 1.435, -15.123], [-2.364, 4.412, -15.157], [3.645, 6.358, -15.102], [-0.344, 8.416, -15.064], [0.628, 5.42, -15.129], [-3.347, 7.442, -15.101], [-7.358, 4.311, -15.236], [-0.517, 3.487, -15.119], [-5.377, 8.409, -14.98], [-5.332, 3.425, -15.089], [-4.202, 5.363, -15.088], [1.68, 7.4, -14.962], [-1.386, 6.404, -14.921], [-2.363, 9.441, -14.898], [-3.366, 2.454, -14.862], [-6.367, 6.483, -12.883], [-4.347, 10.508, -13.004], [0.677, 5.295, -13.025], [-3.539, 7.335, -12.999], [-1.262, 1.404, -13.021], [-0.208, 3.301, -13.099], [-0.292, 8.36, -12.96], [-5.369, 3.585, -12.952], [-4.523, 5.482, -13.04], [-7.344, 4.45, -13.062], [-3.226, 2.661, -12.323], [-1.482, 6.179, -12.298], [-2.351, 9.39, -12.095], [1.713, 7.446, -11.751], [-5.436, 8.378, -11.637], [-6.089, 5.736, -10.044], [-2.0, 2.631, -9.792], [-2.019, 5.423, -9.848], [-1.975, 10.781, -9.814], [2.034, 6.004, -9.616], [-4.063, 6.014, -8.436], [-4.014, 1.992, -8.384], [-0.002, 1.966, -8.342], [-3.895, 10.054, -8.264], [-0.073, 5.99, -8.29], [-4.011, 4.021, -7.056], [-3.974, 7.973, -7.066], [-0.036, 0.031, -6.962], [0.021, 3.966, -7.001], [-0.028, 8.023, -7.036], [-6.0, 4.012, -5.712], [2.033, 3.999, -5.728], [1.962, 8.006, -5.706], [-2.008, 3.999, -5.727], [-2.009, 8.0, -5.721], [-2.001, 10.005, -4.164], [-6.003, 6.003, -4.164], [2.001, 6.003, -4.164], [-2.001, 2.001, -4.164], [-2.001, 6.003, -4.164], [0.0, 10.005, -2.616], [-4.002, 6.003, -2.616], [-4.002, 10.005, -2.616], [0.0, 2.001, -2.616], [0.0, 6.003, -2.616], [-4.002, 4.002, -1.308], [-4.002, 8.004, -1.308], [0.0, 0.0, -1.308], [0.0, 4.002, -1.308], [0.0, 8.004, -1.308], [-6.003, 4.002, 0.0], [2.001, 4.002, 0.0], [2.001, 8.004, 0.0], [-2.001, 4.002, 0.0], [-2.001, 8.004, 0.0], [-2.001, 10.005, 1.549], [-6.003, 6.003, 1.549], [2.001, 6.003, 1.549], [-2.001, 2.001, 1.549], [-2.001, 6.003, 1.549], [0.0, 10.005, 3.098], [-4.002, 6.003, 3.098], [-4.002, 10.005, 3.098], [0.0, 2.001, 3.098], [0.0, 6.003, 3.098], [-4.002, 4.002, 4.406], [-4.002, 8.004, 4.406], [0.0, 0.0, 4.406], [0.0, 4.002, 4.406], [0.0, 8.004, 4.406], [-6.026, 3.952, 5.702], [1.985, 4.03, 5.711], [2.015, 8.011, 5.702], [-1.991, 3.981, 5.75], [-1.985, 8.041, 5.697], [-6.188, 5.98, 7.178], [-1.889, 6.047, 7.235], [2.101, 6.036, 7.278], [-2.064, 1.955, 7.321], [-1.943, 9.99, 7.325], [-4.085, 6.022, 8.488], [0.133, 6.149, 8.811], [-3.93, 9.96, 8.912], [-0.086, 1.939, 8.914], [0.0, 9.955, 8.962], [-3.971, 4.141, 9.885], [-4.143, 7.818, 10.002], [0.001, 4.098, 9.988], [-3.846, 11.923, 10.301], [-0.085, 7.98, 10.512], [-2.017, 4.779, 11.1], [-2.236, 7.019, 11.184], [1.906, 3.908, 11.38], [-5.717, 4.288, 11.421], [2.518, 7.39, 12.233], [-5.648, 6.214, 13.266], [-2.721, 2.331, 13.314], [1.395, 5.414, 13.51], [0.497, 8.352, 13.459], [-1.66, 9.35, 13.661], [-0.59, 6.284, 13.616], [-3.733, 5.383, 13.574], [-4.556, 8.34, 13.743], [0.304, 3.296, 13.758], [-4.647, 3.338, 13.648], [-1.865, 4.267, 13.635], [-2.553, 7.258, 13.717], [-6.728, 4.476, 13.85], [-0.736, 1.31, 13.674], [-3.718, 10.325, 13.728], [-2.712, 2.392, 15.622], [-0.81, 6.357, 15.757], [2.302, 7.36, 15.565], [-5.582, 6.394, 15.745], [-3.532, 5.448, 15.766], [-4.666, 8.455, 15.855], [-1.517, 9.374, 15.812], [0.346, 8.31, 15.706], [1.298, 5.356, 15.72], [0.414, 3.291, 15.794], [-0.754, 1.384, 15.777], [-3.62, 10.44, 15.77], [-6.736, 4.578, 15.924], [-4.719, 3.459, 15.779], [-1.597, 4.303, 15.846], [-2.71, 7.5, 15.923], [-3.858, 10.263, 17.912], [-2.614, 7.156, 18.019], [0.281, 8.512, 17.992], [1.5, 5.429, 18.026], [-5.857, 6.276, 18.028], [-4.594, 3.176, 17.993], [-1.738, 4.483, 18.038], [-0.538, 1.361, 18.01], [-3.826, 5.307, 17.961], [-2.52, 2.377, 17.897], [0.267, 3.502, 18.016], [-6.61, 4.166, 18.002], [-1.812, 9.287, 17.952], [-0.526, 6.408, 17.946], [2.303, 7.498, 17.802], [-4.648, 8.168, 18.006], [-4.812, 8.451, 20.065], [-3.533, 5.391, 20.124], [-0.836, 6.289, 20.09], [0.415, 3.346, 20.152], [-6.708, 4.452, 20.047], [-1.504, 9.443, 20.059], [-2.808, 2.366, 20.09], [2.348, 7.249, 20.023], [-4.71, 3.475, 20.225], [0.366, 8.28, 20.136], [-0.722, 1.355, 20.218], [-3.596, 10.35, 20.111], [-2.72, 7.502, 20.074], [-1.623, 4.241, 20.289], [1.214, 5.386, 20.259], [-5.594, 6.35, 20.263]]}}, {"contact_face": "(111)", "contact_strains_percent": [4.8, 0.8], "area_angstrom2": 80.1, "formula": "Ga20In21N45Nb46P45", "electron_barrier_eV": 1.0, "hole_barrier_eV": 0.73, "interface_energy_J_per_m2": 1.12, "rough_electron_barriers_at_the_semiconductors_upper_and_lower_faces_from_the_field_in_its_middle_eV": [1.1, 0.9], "k_mesh": [6, 2, 1], "largest_force_eV_per_angstrom": 0.101, "relaxation_settled": true, "thickest_mixed_layer_angstrom": 0.0, "contact_atoms": 91, "contact_atoms_over_3.6_angstrom_from_the_semiconductors": 62, "structure_from_the_learned_potential": {"lattice_angstrom": [[4.002, 4.002, 0.0], [-12.006, 8.004, 0.0], [-6.059, 2.876, 38.493]], "species": ["Nb", "Nb", "Nb", "Nb", "Nb", "Nb", "Nb", "Nb", "Nb", "N", "N", "N", "N", "N", "N", "N", "N", "N", "Nb", "Nb", "Nb", "Nb", "Nb", "In", "P", "P", "P", "P", "P", "In", "In", "In", "In", "In", "P", "P", "P", "P", "P", "Ga", "Ga", "Ga", "Ga", "Ga", "P", "P", "P", "P", "P", "In", "In", "In", "In", "In", "P", "P", "P", "P", "P", "Ga", "Ga", "Ga", "Ga", "Ga", "P", "P", "P", "P", "P", "In", "In", "In", "In", "In", "P", "P", "P", "P", "P", "Ga", "Ga", "Ga", "Ga", "Ga", "P", "P", "P", "P", "P", "In", "In", "In", "In", "In", "P", "P", "P", "P", "P", "Ga", "Ga", "Ga", "Ga", "Ga", "P", "P", "P", "P", "P", "Nb", "Nb", "Nb", "Nb", "Nb", "N", "N", "N", "N", "N", "N", "N", "N", "N", "Nb", "Nb", "Nb", "Nb", "Nb", "Nb", "Nb", "Nb", "Nb", "N", "N", "N", "N", "N", "N", "N", "N", "N", "Nb", "Nb", "Nb", "Nb", "Nb", "Nb", "Nb", "Nb", "Nb", "N", "N", "N", "N", "N", "N", "N", "N", "N", "Nb", "Nb", "Nb", "Nb", "Nb", "Nb", "Nb", "Nb", "Nb", "N", "N", "N", "N", "N", "N", "N", "N", "N"], "cartesian_positions_angstrom": [[-6.933, 4.74, -15.596], [-3.852, 5.566, -15.605], [-8.182, 9.852, -15.473], [-1.624, 3.284, -15.537], [1.306, 4.171, -15.476], [-6.237, 7.631, -15.522], [-9.094, 6.865, -15.494], [-0.965, 6.214, -15.483], [0.463, 1.088, -15.484], [-5.187, 4.214, -14.598], [-9.661, 8.616, -14.418], [3.174, 3.701, -14.451], [-4.275, 7.332, -14.492], [-6.37, 9.48, -14.305], [-2.245, 5.018, -14.246], [0.004, 2.758, -14.195], [0.814, 6.004, -14.212], [-7.418, 6.349, -14.141], [1.973, 2.425, -13.424], [-3.664, 3.789, -13.338], [-4.614, 8.819, -13.319], [-7.8, 8.281, -13.239], [-0.396, 4.464, -13.198], [-7.753, 11.257, -12.198], [-6.02, 4.033, -11.792], [1.576, 4.02, -11.45], [-6.018, 8.018, -11.394], [-2.081, 3.953, -11.344], [-9.598, 8.099, -11.333], [-2.043, 6.172, -10.046], [-5.914, 5.855, -10.026], [-2.049, 1.995, -9.816], [1.911, 2.072, -9.782], [-5.876, 9.97, -9.773], [-3.98, 6.016, -8.379], [-7.991, 10.057, -8.338], [-0.095, 6.01, -8.356], [-7.866, 5.992, -8.32], [-0.06, 1.968, -8.262], [-7.964, 8.008, -7.042], [-4.001, 4.019, -7.062], [-3.978, 7.986, -7.031], [0.002, -0.013, -6.961], [-0.049, 4.035, -7.02], [-9.973, 8.003, -5.72], [-1.983, 8.003, -5.716], [-5.98, 8.012, -5.72], [1.975, 3.998, -5.716], [-2.027, 4.0, -5.711], [-6.003, 10.005, -4.164], [-2.001, 6.003, -4.164], [-6.003, 6.003, -4.164], [2.001, 2.001, -4.164], [-2.001, 2.001, -4.164], [-8.004, 6.003, -2.616], [0.0, 6.003, -2.616], [-4.002, 6.003, -2.616], [-8.004, 10.005, -2.616], [0.0, 2.001, -2.616], [-8.004, 8.004, -1.308], [-4.002, 4.002, -1.308], [-4.002, 8.004, -1.308], [0.0, 0.0, -1.308], [0.0, 4.002, -1.308], [-10.005, 8.004, 0.0], [-2.001, 8.004, 0.0], [-6.003, 8.004, 0.0], [2.001, 4.002, 0.0], [-2.001, 4.002, 0.0], [-6.003, 10.005, 1.549], [-2.001, 6.003, 1.549], [-6.003, 6.003, 1.549], [2.001, 2.001, 1.549], [-2.001, 2.001, 1.549], [-8.004, 6.003, 3.098], [0.0, 6.003, 3.098], [-4.002, 6.003, 3.098], [-8.004, 10.005, 3.098], [0.0, 2.001, 3.098], [-8.004, 8.004, 4.406], [-4.002, 4.002, 4.406], [-4.002, 8.004, 4.406], [0.0, 0.0, 4.406], [0.0, 4.002, 4.406], [-9.997, 8.031, 5.703], [-2.006, 8.009, 5.714], [-6.006, 7.947, 5.708], [2.007, 3.997, 5.697], [-2.005, 4.008, 5.723], [-5.997, 9.989, 7.175], [-2.006, 1.983, 7.26], [2.015, 2.028, 7.284], [-2.016, 6.024, 7.284], [-6.016, 5.967, 7.329], [-7.933, 10.018, 8.771], [-0.001, 2.033, 8.795], [-0.0, 5.982, 8.809], [-8.091, 5.959, 8.813], [-4.002, 5.972, 8.864], [-8.011, 7.999, 10.023], [-11.928, 8.018, 10.06], [-3.819, 3.928, 10.168], [-4.081, 7.988, 10.169], [-0.138, 4.017, 10.175], [2.046, 4.04, 11.264], [-5.937, 4.008, 11.333], [-9.941, 8.408, 11.416], [-6.187, 7.711, 11.483], [-1.983, 3.982, 11.687], [1.751, 2.331, 13.132], [-6.027, 5.715, 13.172], [-8.221, 7.985, 13.189], [-2.649, 6.595, 13.238], [-1.632, 1.586, 13.222], [-4.18, 5.363, 14.077], [0.233, 1.126, 14.01], [-8.57, 9.82, 14.149], [-3.262, 8.341, 14.255], [1.226, 4.121, 14.284], [-9.446, 6.742, 14.249], [-1.123, 6.187, 14.358], [-6.453, 7.578, 14.418], [-2.015, 3.103, 14.522], [-6.71, 9.587, 15.249], [-0.143, 2.677, 15.553], [-4.676, 7.047, 15.473], [3.132, 3.723, 15.337], [-10.091, 8.512, 15.44], [-2.556, 4.838, 15.515], [-7.682, 6.136, 15.414], [0.581, 5.839, 15.418], [-5.399, 4.114, 15.468], [-1.536, 1.299, 16.749], [1.779, 2.39, 16.614], [-3.767, 3.47, 16.859], [-0.64, 4.519, 16.745], [-6.07, 5.736, 16.804], [-2.761, 6.769, 16.747], [-8.244, 7.928, 16.769], [-5.106, 8.908, 16.644], [-7.246, 11.073, 16.754], [-1.104, 6.189, 18.152], [-1.83, 3.158, 17.952], [-3.438, 8.394, 18.064], [-4.179, 5.408, 17.827], [-9.491, 6.553, 18.067], [-6.284, 7.604, 17.954], [0.378, 1.027, 17.845], [-8.745, 9.762, 17.988], [1.126, 3.918, 18.032], [0.83, 5.8, 19.209], [-0.25, 2.563, 19.271], [-5.523, 4.109, 19.151], [-2.557, 4.795, 19.213], [-7.626, 6.266, 19.259], [-4.66, 6.942, 19.318], [-9.944, 8.406, 19.158], [-6.994, 9.213, 19.198], [3.082, 3.66, 19.147], [-2.735, 6.644, 20.409], [-3.913, 3.474, 20.502], [-5.084, 8.887, 20.286], [-5.974, 5.62, 20.642], [-7.103, 11.047, 20.36], [-8.3, 7.935, 20.562], [-1.526, 1.233, 20.599], [1.662, 2.275, 20.274], [-0.618, 4.481, 20.307], [-1.03, 6.124, 21.777], [-1.963, 3.109, 21.595], [-3.444, 8.308, 21.71], [-4.061, 5.314, 21.715], [-9.527, 6.464, 21.744], [-6.423, 7.542, 21.625], [0.388, 0.881, 21.572], [-8.589, 9.863, 21.592], [1.048, 3.891, 21.662]]}, "structure_relaxed_in_r2scan": {"lattice_angstrom": [[4.002, 4.002, 0.0], [-12.006, 8.004, 0.0], [-6.12, 2.815, 38.478]], "species": ["Nb", "Nb", "Nb", "Nb", "Nb", "Nb", "Nb", "Nb", "Nb", "N", "N", "N", "N", "N", "N", "N", "N", "N", "Nb", "Nb", "Nb", "Nb", "Nb", "In", "P", "P", "P", "P", "P", "In", "In", "In", "In", "In", "P", "P", "P", "P", "P", "Ga", "Ga", "Ga", "Ga", "Ga", "P", "P", "P", "P", "P", "In", "In", "In", "In", "In", "P", "P", "P", "P", "P", "Ga", "Ga", "Ga", "Ga", "Ga", "P", "P", "P", "P", "P", "In", "In", "In", "In", "In", "P", "P", "P", "P", "P", "Ga", "Ga", "Ga", "Ga", "Ga", "P", "P", "P", "P", "P", "In", "In", "In", "In", "In", "P", "P", "P", "P", "P", "Ga", "Ga", "Ga", "Ga", "Ga", "P", "P", "P", "P", "P", "Nb", "Nb", "Nb", "Nb", "Nb", "N", "N", "N", "N", "N", "N", "N", "N", "N", "Nb", "Nb", "Nb", "Nb", "Nb", "Nb", "Nb", "Nb", "Nb", "N", "N", "N", "N", "N", "N", "N", "N", "N", "Nb", "Nb", "Nb", "Nb", "Nb", "Nb", "Nb", "Nb", "Nb", "N", "N", "N", "N", "N", "N", "N", "N", "N", "Nb", "Nb", "Nb", "Nb", "Nb", "Nb", "Nb", "Nb", "Nb", "N", "N", "N", "N", "N", "N", "N", "N", "N"], "cartesian_positions_angstrom": [[-6.847, 4.684, -15.628], [-3.839, 5.593, -15.648], [-8.205, 9.857, -15.456], [-1.666, 3.27, -15.56], [1.376, 4.144, -15.428], [-6.197, 7.605, -15.438], [-9.178, 6.889, -15.428], [-0.986, 6.216, -15.464], [0.434, 1.075, -15.444], [-5.124, 4.206, -14.614], [-9.722, 8.608, -14.401], [3.24, 3.719, -14.432], [-4.242, 7.323, -14.507], [-6.398, 9.474, -14.298], [-2.231, 5.066, -14.249], [-0.027, 2.71, -14.196], [0.802, 5.97, -14.211], [-7.389, 6.28, -14.221], [1.973, 2.422, -13.41], [-3.585, 3.791, -13.37], [-4.596, 8.815, -13.337], [-7.857, 8.259, -13.245], [-0.407, 4.392, -13.205], [-7.726, 11.162, -12.175], [-5.994, 4.031, -11.82], [1.582, 4.017, -11.434], [-6.019, 8.054, -11.392], [-2.074, 3.972, -11.326], [-9.632, 8.068, -11.303], [-2.038, 6.202, -10.038], [-5.901, 5.863, -10.062], [-2.038, 1.989, -9.817], [1.892, 2.065, -9.778], [-5.882, 9.974, -9.74], [-3.984, 6.015, -8.388], [-8.007, 10.045, -8.337], [-0.085, 6.015, -8.363], [-7.842, 5.979, -8.33], [-0.066, 1.962, -8.248], [-7.974, 7.996, -7.048], [-4.0, 4.017, -7.064], [-3.979, 7.985, -7.034], [-0.004, -0.027, -6.956], [-0.052, 4.036, -7.023], [-9.978, 8.0, -5.718], [-1.985, 8.002, -5.72], [-5.986, 8.012, -5.724], [1.966, 3.999, -5.714], [-2.029, 4.002, -5.711], [-6.003, 10.005, -4.164], [-2.001, 6.003, -4.164], [-6.003, 6.003, -4.164], [2.001, 2.001, -4.164], [-2.001, 2.001, -4.164], [-8.004, 6.003, -2.616], [0.0, 6.003, -2.616], [-4.002, 6.003, -2.616], [-8.004, 10.005, -2.616], [0.0, 2.001, -2.616], [-8.004, 8.004, -1.308], [-4.002, 4.002, -1.308], [-4.002, 8.004, -1.308], [0.0, 0.0, -1.308], [0.0, 4.002, -1.308], [-10.005, 8.004, 0.0], [-2.001, 8.004, 0.0], [-6.003, 8.004, 0.0], [2.001, 4.002, 0.0], [-2.001, 4.002, 0.0], [-6.003, 10.005, 1.549], [-2.001, 6.003, 1.549], [-6.003, 6.003, 1.549], [2.001, 2.001, 1.549], [-2.001, 2.001, 1.549], [-8.004, 6.003, 3.098], [0.0, 6.003, 3.098], [-4.002, 6.003, 3.098], [-8.004, 10.005, 3.098], [0.0, 2.001, 3.098], [-8.004, 8.004, 4.406], [-4.002, 4.002, 4.406], [-4.002, 8.004, 4.406], [0.0, 0.0, 4.406], [0.0, 4.002, 4.406], [-9.999, 8.041, 5.706], [-2.007, 8.013, 5.714], [-6.008, 7.959, 5.713], [2.005, 4.003, 5.703], [-2.005, 4.006, 5.72], [-6.0, 10.003, 7.179], [-2.007, 1.989, 7.26], [2.009, 2.032, 7.292], [-2.017, 6.022, 7.27], [-6.019, 5.975, 7.322], [-7.936, 10.031, 8.78], [-0.009, 2.03, 8.809], [-0.009, 5.994, 8.801], [-8.088, 5.985, 8.817], [-4.0, 5.966, 8.852], [-8.009, 8.021, 10.053], [-11.939, 8.026, 10.09], [-3.835, 3.935, 10.165], [-4.108, 7.979, 10.128], [-0.162, 4.025, 10.149], [1.989, 4.04, 11.283], [-5.976, 4.045, 11.312], [-9.945, 8.41, 11.43], [-6.153, 7.806, 11.528], [-1.993, 4.003, 11.677], [1.758, 2.314, 13.181], [-5.964, 5.775, 13.204], [-8.185, 8.014, 13.22], [-2.623, 6.62, 13.235], [-1.591, 1.579, 13.23], [-4.129, 5.376, 14.136], [0.314, 1.081, 14.04], [-8.568, 9.822, 14.263], [-3.255, 8.368, 14.248], [1.301, 4.134, 14.324], [-9.426, 6.741, 14.224], [-1.07, 6.18, 14.312], [-6.397, 7.608, 14.434], [-1.915, 3.123, 14.474], [-6.614, 9.577, 15.223], [-0.047, 2.699, 15.581], [-4.607, 7.124, 15.486], [3.184, 3.778, 15.322], [-9.972, 8.477, 15.465], [-2.495, 4.762, 15.461], [-7.637, 6.144, 15.352], [0.573, 5.914, 15.409], [-5.384, 4.064, 15.421], [-1.527, 1.313, 16.731], [1.791, 2.397, 16.679], [-3.731, 3.524, 16.844], [-0.604, 4.545, 16.746], [-6.045, 5.702, 16.782], [-2.701, 6.736, 16.689], [-8.224, 7.931, 16.763], [-5.11, 8.98, 16.666], [-7.222, 11.034, 16.699], [-1.108, 6.22, 18.157], [-1.754, 3.148, 17.987], [-3.463, 8.359, 18.017], [-4.13, 5.465, 17.831], [-9.531, 6.645, 18.096], [-6.217, 7.57, 17.95], [0.395, 0.905, 17.792], [-8.726, 9.667, 17.936], [1.116, 3.973, 18.097], [0.828, 5.832, 19.217], [-0.178, 2.463, 19.225], [-5.539, 4.112, 19.084], [-2.522, 4.785, 19.224], [-7.649, 6.232, 19.21], [-4.65, 6.884, 19.332], [-9.943, 8.541, 19.21], [-6.958, 9.185, 19.197], [3.108, 3.58, 19.08], [-2.701, 6.635, 20.375], [-3.955, 3.461, 20.469], [-5.044, 8.806, 20.232], [-5.978, 5.53, 20.589], [-7.053, 11.056, 20.332], [-8.326, 7.891, 20.561], [-1.502, 1.086, 20.574], [1.66, 2.442, 20.36], [-0.602, 4.385, 20.271], [-1.076, 6.063, 21.74], [-1.96, 2.992, 21.627], [-3.453, 8.251, 21.718], [-4.086, 5.282, 21.682], [-9.56, 6.36, 21.71], [-6.445, 7.417, 21.662], [0.369, 0.886, 21.557], [-8.572, 9.808, 21.523], [0.972, 3.901, 21.751]]}}, {"contact_face": "(111)", "contact_strains_percent": [0.9, -5.8], "area_angstrom2": 96.1, "formula": "Ga24In24N60Nb61P54", "electron_barrier_eV": 1.07, "hole_barrier_eV": 0.66, "interface_energy_J_per_m2": 1.23, "rough_electron_barriers_at_the_semiconductors_upper_and_lower_faces_from_the_field_in_its_middle_eV": [0.97, 1.17], "k_mesh": [4, 4, 1], "largest_force_eV_per_angstrom": 0.105, "relaxation_settled": true, "thickest_mixed_layer_angstrom": 0.0, "contact_atoms": 121, "contact_atoms_over_3.6_angstrom_from_the_semiconductors": 87, "structure_from_the_learned_potential": {"lattice_angstrom": [[4.002, 8.004, 0.0], [-8.004, 8.004, 0.0], [-0.649, -2.631, 39.052]], "species": ["Nb", "Nb", "Nb", "Nb", "Nb", "Nb", "Nb", "Nb", "Nb", "Nb", "Nb", "Nb", "N", "N", "N", "N", "N", "N", "N", "N", "N", "N", "N", "N", "Nb", "Nb", "Nb", "Nb", "Nb", "Nb", "P", "P", "P", "P", "P", "P", "In", "In", "In", "In", "In", "In", "P", "P", "P", "P", "P", "P", "Ga", "Ga", "Ga", "Ga", "Ga", "Ga", "P", "P", "P", "P", "P", "P", "In", "In", "In", "In", "In", "In", "P", "P", "P", "P", "P", "P", "Ga", "Ga", "Ga", "Ga", "Ga", "Ga", "P", "P", "P", "P", "P", "P", "In", "In", "In", "In", "In", "In", "P", "P", "P", "P", "P", "P", "Ga", "Ga", "Ga", "Ga", "Ga", "Ga", "P", "P", "P", "P", "P", "P", "In", "In", "In", "In", "In", "In", "P", "P", "P", "P", "P", "P", "Ga", "Ga", "Ga", "Ga", "Ga", "Ga", "P", "P", "P", "P", "P", "P", "Nb", "Nb", "Nb", "Nb", "Nb", "Nb", "Nb", "N", "N", "N", "N", "N", "N", "N", "N", "N", "N", "N", "N", "Nb", "Nb", "Nb", "Nb", "Nb", "Nb", "Nb", "Nb", "Nb", "Nb", "Nb", "Nb", "N", "N", "N", "N", "N", "N", "N", "N", "N", "N", "N", "N", "Nb", "Nb", "Nb", "Nb", "Nb", "Nb", "Nb", "Nb", "Nb", "Nb", "Nb", "Nb", "N", "N", "N", "N", "N", "N", "N", "N", "N", "N", "N", "N", "Nb", "Nb", "Nb", "Nb", "Nb", "Nb", "Nb", "Nb", "Nb", "Nb", "Nb", "Nb", "N", "N", "N", "N", "N", "N", "N", "N", "N", "N", "N", "N"], "cartesian_positions_angstrom": [[1.353, 7.396, -15.617], [-1.36, 2.054, -15.572], [-2.059, 12.694, -15.468], [-3.787, 15.149, -15.525], [-6.527, 10.11, -15.463], [-3.164, 4.804, -15.409], [-1.867, 7.33, -15.416], [-3.387, 9.985, -15.481], [-0.088, 4.576, -15.409], [-0.538, 10.105, -15.405], [-5.334, 12.786, -15.48], [-4.809, 7.242, -15.441], [-6.382, 8.258, -14.438], [-5.011, 10.926, -14.385], [2.781, 8.229, -14.43], [-0.238, 8.308, -14.358], [1.304, 5.748, -14.265], [-3.4, 8.327, -14.247], [1.001, 10.921, -14.222], [-3.722, 13.54, -14.233], [-2.116, 10.938, -14.107], [-4.724, 5.624, -13.99], [0.051, 2.755, -13.989], [-1.588, 5.64, -13.974], [-1.55, 3.757, -13.176], [0.193, 0.827, -13.172], [-3.822, 11.927, -13.133], [-0.006, 6.887, -13.122], [-0.614, 11.857, -13.041], [-3.252, 6.834, -13.012], [2.098, 7.998, -11.669], [-5.721, 7.955, -11.636], [-5.976, 12.063, -11.618], [-1.673, 7.895, -11.369], [-2.257, 12.052, -11.164], [-2.814, 4.13, -11.144], [-5.894, 10.02, -10.097], [2.106, 5.991, -10.01], [1.93, 9.873, -9.957], [-6.026, 6.217, -9.848], [-1.981, 9.93, -9.814], [-2.034, 6.078, -9.649], [0.037, 2.008, -8.486], [0.101, 5.973, -8.346], [-4.033, 9.983, -8.33], [0.026, 9.973, -8.282], [-4.019, 14.057, -8.305], [-4.074, 6.049, -8.213], [-3.991, 3.998, -6.992], [-4.041, 8.044, -6.955], [-3.99, 12.014, -7.053], [-0.024, 0.066, -7.068], [0.04, 3.955, -7.081], [0.012, 7.966, -7.007], [-2.002, 11.999, -5.711], [-6.052, 8.02, -5.695], [-5.988, 11.996, -5.725], [2.007, 8.012, -5.707], [-1.961, 3.997, -5.73], [-2.001, 8.003, -5.703], [-2.001, 10.005, -4.164], [-6.003, 6.003, -4.164], [-6.003, 10.005, -4.164], [2.001, 6.003, -4.164], [-2.001, 2.001, -4.164], [-2.001, 6.003, -4.164], [0.0, 10.005, -2.616], [-4.002, 6.003, -2.616], [-4.002, 10.005, -2.616], [-4.002, 14.007, -2.616], [0.0, 2.001, -2.616], [0.0, 6.003, -2.616], [-4.002, 4.002, -1.308], [-4.002, 8.004, -1.308], [-4.002, 12.006, -1.308], [0.0, 0.0, -1.308], [0.0, 4.002, -1.308], [0.0, 8.004, -1.308], [-2.001, 12.006, 0.0], [-6.003, 8.004, 0.0], [-6.003, 12.006, 0.0], [2.001, 8.004, 0.0], [-2.001, 4.002, 0.0], [-2.001, 8.004, 0.0], [-2.001, 10.005, 1.549], [-6.003, 6.003, 1.549], [-6.003, 10.005, 1.549], [2.001, 6.003, 1.549], [-2.001, 2.001, 1.549], [-2.001, 6.003, 1.549], [0.0, 10.005, 3.098], [-4.002, 6.003, 3.098], [-4.002, 10.005, 3.098], [-4.002, 14.007, 3.098], [0.0, 2.001, 3.098], [0.0, 6.003, 3.098], [-4.002, 4.002, 4.406], [-4.002, 8.004, 4.406], [-4.002, 12.006, 4.406], [0.0, 0.0, 4.406], [0.0, 4.002, 4.406], [0.0, 8.004, 4.406], [-2.006, 12.016, 5.74], [-5.998, 7.976, 5.691], [-5.992, 11.933, 5.67], [2.004, 8.044, 5.691], [-2.007, 4.061, 5.743], [-2.009, 7.958, 5.732], [2.042, 5.971, 7.104], [-1.996, 2.047, 7.259], [-2.089, 9.972, 7.248], [-5.964, 9.948, 7.261], [-5.959, 6.03, 7.311], [-2.051, 6.02, 7.413], [0.142, 5.93, 8.727], [-0.053, 10.066, 8.746], [-4.052, 13.992, 8.73], [0.032, 1.989, 8.797], [-4.035, 9.911, 8.879], [-4.069, 6.122, 9.018], [0.2, 8.014, 9.842], [3.95, 7.969, 10.016], [-4.034, 11.992, 10.042], [0.188, 3.952, 10.146], [-0.208, 12.018, 10.16], [-4.109, 8.118, 10.588], [-1.996, 4.111, 11.221], [1.927, 8.755, 11.38], [-1.392, 7.282, 11.369], [-5.864, 12.106, 11.492], [-2.195, 11.704, 11.516], [-6.451, 7.523, 11.658], [3.622, 8.046, 13.127], [0.272, 8.005, 13.141], [-1.139, 5.511, 13.134], [-2.806, 13.548, 13.178], [-2.748, 8.145, 13.18], [-2.363, 2.773, 13.225], [-4.468, 10.884, 13.249], [-4.513, 14.303, 14.134], [-1.235, 9.006, 14.187], [-2.697, 6.324, 14.134], [-4.327, 9.054, 14.308], [0.144, 11.561, 14.288], [0.42, 6.314, 14.323], [-0.914, 3.649, 14.332], [-7.252, 8.999, 14.407], [1.788, 8.954, 14.423], [-2.963, 11.693, 14.404], [-5.897, 11.594, 14.411], [-5.559, 6.253, 14.477], [-1.308, 12.386, 15.531], [0.661, 4.493, 15.503], [-4.055, 7.209, 15.528], [2.011, 7.09, 15.552], [-2.696, 9.838, 15.562], [-4.478, 12.716, 15.585], [-2.504, 4.689, 15.534], [-5.892, 9.848, 15.66], [0.093, 9.843, 15.643], [-1.21, 7.25, 15.644], [-0.728, 1.894, 15.637], [-7.18, 7.226, 15.71], [-0.949, 5.424, 16.862], [0.613, 2.867, 17.025], [-5.574, 8.044, 16.902], [-4.038, 5.476, 16.977], [-2.359, 2.848, 16.81], [3.247, 8.203, 17.001], [-2.908, 13.376, 16.906], [-1.359, 10.813, 17.044], [0.417, 8.01, 16.861], [1.963, 5.451, 17.027], [-4.283, 10.813, 16.813], [-2.728, 8.192, 17.016], [0.239, 11.65, 18.276], [1.662, 9.155, 18.265], [-4.44, 14.381, 18.177], [-2.996, 11.72, 18.339], [-1.094, 8.974, 18.222], [0.333, 6.397, 18.324], [-5.768, 11.614, 18.262], [-4.314, 9.162, 18.294], [-2.444, 6.364, 18.201], [-1.02, 3.762, 18.319], [-7.112, 9.004, 18.198], [-5.66, 6.394, 18.342], [-2.532, 4.751, 19.671], [-0.726, 1.897, 19.484], [-7.202, 7.38, 19.669], [-1.363, 12.582, 19.501], [0.158, 10.015, 19.696], [1.934, 7.288, 19.434], [-4.516, 12.741, 19.655], [-2.674, 9.858, 19.507], [-1.175, 7.336, 19.707], [0.633, 4.577, 19.461], [-5.879, 9.967, 19.698], [-4.052, 7.301, 19.445], [-1.448, 10.94, 20.921], [0.435, 8.194, 20.857], [1.884, 5.646, 20.918], [-4.248, 10.841, 20.776], [-2.792, 8.221, 20.99], [-0.891, 5.482, 20.868], [0.535, 2.973, 20.891], [-5.567, 8.142, 20.884], [-4.107, 5.687, 20.935], [-2.229, 2.914, 20.835], [3.189, 8.241, 20.959], [-2.884, 13.566, 20.832], [0.122, 11.831, 22.141], [1.7, 9.264, 22.26], [-4.512, 14.413, 22.161], [-2.921, 11.811, 22.198], [-1.17, 9.152, 22.183], [0.364, 6.598, 22.28], [-5.846, 11.759, 22.058], [-4.272, 9.228, 22.29], [-2.475, 6.392, 22.206], [-0.924, 3.791, 22.345], [-7.249, 9.145, 22.117], [-5.601, 6.472, 22.352]]}, "structure_relaxed_in_r2scan": {"lattice_angstrom": [[4.002, 8.004, 0.0], [-8.004, 8.004, 0.0], [-0.723, -2.549, 39.116]], "species": ["Nb", "Nb", "Nb", "Nb", "Nb", "Nb", "Nb", "Nb", "Nb", "Nb", "Nb", "Nb", "N", "N", "N", "N", "N", "N", "N", "N", "N", "N", "N", "N", "Nb", "Nb", "Nb", "Nb", "Nb", "Nb", "P", "P", "P", "P", "P", "P", "In", "In", "In", "In", "In", "In", "P", "P", "P", "P", "P", "P", "Ga", "Ga", "Ga", "Ga", "Ga", "Ga", "P", "P", "P", "P", "P", "P", "In", "In", "In", "In", "In", "In", "P", "P", "P", "P", "P", "P", "Ga", "Ga", "Ga", "Ga", "Ga", "Ga", "P", "P", "P", "P", "P", "P", "In", "In", "In", "In", "In", "In", "P", "P", "P", "P", "P", "P", "Ga", "Ga", "Ga", "Ga", "Ga", "Ga", "P", "P", "P", "P", "P", "P", "In", "In", "In", "In", "In", "In", "P", "P", "P", "P", "P", "P", "Ga", "Ga", "Ga", "Ga", "Ga", "Ga", "P", "P", "P", "P", "P", "P", "Nb", "Nb", "Nb", "Nb", "Nb", "Nb", "Nb", "N", "N", "N", "N", "N", "N", "N", "N", "N", "N", "N", "N", "Nb", "Nb", "Nb", "Nb", "Nb", "Nb", "Nb", "Nb", "Nb", "Nb", "Nb", "Nb", "N", "N", "N", "N", "N", "N", "N", "N", "N", "N", "N", "N", "Nb", "Nb", "Nb", "Nb", "Nb", "Nb", "Nb", "Nb", "Nb", "Nb", "Nb", "Nb", "N", "N", "N", "N", "N", "N", "N", "N", "N", "N", "N", "N", "Nb", "Nb", "Nb", "Nb", "Nb", "Nb", "Nb", "Nb", "Nb", "Nb", "Nb", "Nb", "N", "N", "N", "N", "N", "N", "N", "N", "N", "N", "N", "N"], "cartesian_positions_angstrom": [[1.428, 7.454, -15.578], [-1.327, 2.046, -15.591], [-2.005, 12.757, -15.482], [-3.727, 15.127, -15.477], [-6.43, 10.154, -15.484], [-3.133, 4.85, -15.378], [-1.693, 7.33, -15.449], [-3.322, 9.883, -15.408], [0.002, 4.534, -15.409], [-0.433, 9.987, -15.373], [-5.226, 12.763, -15.507], [-4.816, 7.256, -15.378], [-6.316, 8.307, -14.433], [-4.919, 10.911, -14.378], [2.836, 8.257, -14.386], [-0.152, 8.364, -14.271], [1.437, 5.697, -14.315], [-3.294, 8.283, -14.245], [1.084, 10.95, -14.235], [-3.665, 13.562, -14.191], [-2.023, 10.958, -14.19], [-4.752, 5.671, -13.946], [0.169, 2.792, -14.049], [-1.45, 5.573, -13.998], [-1.457, 3.705, -13.157], [0.247, 0.878, -13.168], [-3.716, 11.932, -13.163], [0.169, 6.805, -13.154], [-0.545, 11.877, -13.088], [-3.098, 6.703, -13.07], [2.168, 7.996, -11.653], [-5.765, 7.979, -11.61], [-6.009, 12.108, -11.665], [-1.568, 7.841, -11.409], [-2.22, 12.037, -11.16], [-2.785, 4.111, -11.153], [-5.944, 10.066, -10.101], [2.118, 5.99, -9.996], [1.946, 9.828, -9.908], [-6.044, 6.231, -9.84], [-1.983, 9.881, -9.851], [-2.018, 6.08, -9.658], [0.04, 2.012, -8.455], [0.111, 5.972, -8.342], [-4.042, 9.98, -8.37], [0.005, 9.964, -8.292], [-4.017, 14.036, -8.289], [-4.068, 6.05, -8.235], [-3.991, 3.998, -7.006], [-4.041, 8.045, -6.972], [-3.978, 11.992, -7.052], [-0.017, 0.05, -7.054], [0.038, 3.966, -7.064], [0.006, 7.96, -7.002], [-1.994, 12.0, -5.712], [-6.044, 8.02, -5.698], [-5.979, 11.995, -5.726], [2.005, 8.01, -5.709], [-1.968, 4.0, -5.732], [-2.008, 8.001, -5.707], [-2.001, 10.005, -4.164], [-6.003, 6.003, -4.164], [-6.003, 10.005, -4.164], [2.001, 6.003, -4.164], [-2.001, 2.001, -4.164], [-2.001, 6.003, -4.164], [0.0, 10.005, -2.616], [-4.002, 6.003, -2.616], [-4.002, 10.005, -2.616], [-4.002, 14.007, -2.616], [0.0, 2.001, -2.616], [0.0, 6.003, -2.616], [-4.002, 4.002, -1.308], [-4.002, 8.004, -1.308], [-4.002, 12.006, -1.308], [0.0, 0.0, -1.308], [0.0, 4.002, -1.308], [0.0, 8.004, -1.308], [-2.001, 12.006, 0.0], [-6.003, 8.004, 0.0], [-6.003, 12.006, 0.0], [2.001, 8.004, 0.0], [-2.001, 4.002, 0.0], [-2.001, 8.004, 0.0], [-2.001, 10.005, 1.549], [-6.003, 6.003, 1.549], [-6.003, 10.005, 1.549], [2.001, 6.003, 1.549], [-2.001, 2.001, 1.549], [-2.001, 6.003, 1.549], [0.0, 10.005, 3.098], [-4.002, 6.003, 3.098], [-4.002, 10.005, 3.098], [-4.002, 14.007, 3.098], [0.0, 2.001, 3.098], [0.0, 6.003, 3.098], [-4.002, 4.002, 4.406], [-4.002, 8.004, 4.406], [-4.002, 12.006, 4.406], [0.0, 0.0, 4.406], [0.0, 4.002, 4.406], [0.0, 8.004, 4.406], [-2.006, 12.025, 5.749], [-5.999, 7.987, 5.697], [-5.997, 11.926, 5.673], [2.0, 8.045, 5.695], [-2.005, 4.065, 5.749], [-2.006, 7.961, 5.735], [2.039, 5.964, 7.092], [-1.991, 2.048, 7.255], [-2.085, 9.975, 7.245], [-5.96, 9.951, 7.274], [-5.952, 6.046, 7.318], [-2.057, 6.025, 7.415], [0.147, 5.946, 8.737], [-0.048, 10.093, 8.751], [-4.06, 14.011, 8.712], [0.027, 2.0, 8.81], [-4.022, 9.912, 8.882], [-4.063, 6.144, 9.048], [0.213, 8.041, 9.836], [3.915, 7.973, 10.023], [-4.001, 12.007, 10.012], [0.203, 3.977, 10.161], [-0.213, 12.04, 10.178], [-4.104, 8.154, 10.641], [-1.981, 4.144, 11.252], [1.914, 8.713, 11.435], [-1.332, 7.313, 11.42], [-5.815, 11.961, 11.471], [-2.202, 11.728, 11.528], [-6.536, 7.514, 11.678], [3.573, 8.096, 13.287], [0.248, 8.015, 13.251], [-1.132, 5.52, 13.234], [-2.837, 13.566, 13.239], [-2.725, 8.121, 13.247], [-2.318, 2.83, 13.285], [-4.493, 10.869, 13.336], [-4.522, 14.282, 14.197], [-1.242, 9.03, 14.265], [-2.696, 6.286, 14.223], [-4.263, 9.067, 14.407], [0.149, 11.575, 14.272], [0.435, 6.364, 14.461], [-0.89, 3.707, 14.443], [-7.171, 9.018, 14.425], [1.78, 9.007, 14.439], [-2.949, 11.725, 14.434], [-5.924, 11.627, 14.431], [-5.559, 6.288, 14.524], [-1.24, 12.415, 15.525], [0.737, 4.546, 15.574], [-4.031, 7.226, 15.594], [2.108, 7.211, 15.606], [-2.647, 9.935, 15.616], [-4.47, 12.704, 15.622], [-2.509, 4.644, 15.634], [-5.906, 9.885, 15.7], [0.118, 9.881, 15.665], [-1.228, 7.251, 15.695], [-0.667, 1.906, 15.684], [-7.152, 7.22, 15.739], [-0.937, 5.472, 16.932], [0.637, 2.962, 17.062], [-5.585, 8.1, 16.978], [-4.021, 5.553, 17.052], [-2.334, 2.823, 16.844], [3.316, 8.27, 17.099], [-2.882, 13.417, 16.924], [-1.328, 10.891, 17.097], [0.436, 8.085, 16.872], [1.992, 5.584, 17.066], [-4.26, 10.856, 16.843], [-2.719, 8.258, 17.079], [0.274, 11.733, 18.32], [1.653, 9.185, 18.316], [-4.383, 14.436, 18.286], [-3.019, 11.821, 18.356], [-1.057, 9.061, 18.293], [0.305, 6.532, 18.347], [-5.723, 11.72, 18.306], [-4.355, 9.238, 18.317], [-2.384, 6.471, 18.31], [-1.073, 3.831, 18.304], [-7.053, 9.18, 18.316], [-5.69, 6.44, 18.376], [-2.535, 4.824, 19.744], [-0.726, 2.038, 19.512], [-7.165, 7.528, 19.727], [-1.382, 12.664, 19.546], [0.158, 10.133, 19.782], [1.932, 7.347, 19.493], [-4.492, 12.784, 19.764], [-2.704, 10.001, 19.488], [-1.15, 7.454, 19.806], [0.587, 4.687, 19.45], [-5.819, 10.113, 19.815], [-4.068, 7.401, 19.499], [-1.456, 11.029, 20.992], [0.481, 8.351, 20.938], [1.869, 5.733, 20.944], [-4.192, 10.908, 20.928], [-2.805, 8.425, 20.986], [-0.904, 5.555, 20.926], [0.493, 3.119, 20.936], [-5.528, 8.254, 21.001], [-4.184, 5.795, 20.976], [-2.214, 3.017, 20.953], [3.137, 8.381, 20.958], [-2.869, 13.745, 20.896], [0.096, 11.966, 22.275], [1.682, 9.383, 22.377], [-4.545, 14.557, 22.226], [-2.935, 11.98, 22.26], [-1.181, 9.265, 22.278], [0.328, 6.693, 22.289], [-5.862, 11.895, 22.143], [-4.248, 9.288, 22.414], [-2.536, 6.546, 22.264], [-0.885, 3.884, 22.448], [-7.273, 9.258, 22.156], [-5.6, 6.569, 22.44]]}}], "notes_on_the_results": {"notes": ["in cells 1, 2 and 3 the two interfaces together are rich in the semiconductor's anions, as the search could choose among a face's endings and add atoms; a real contact with fewer to draw on could have another barrier", "the relaxation of cell 1 stopped before it had settled, so those values aren't a fully relaxed interface's", "at this strain the contact's ideal crystal is unstable, and distorts in the cell as it does in the bulk; the interface energy is rough, since a thin film needn't distort just as that bulk does, and each 0.03 eV an atom between them is worth about 0.3 J/m², or 24% of the interface energy", "the search could add or remove atoms at the chemical potentials given, as if from a reservoir, and the interface energy includes what that gained; had the two crystals been their only source, with pure elements left over or the alloy's proportions shifted, the same cells would give 1.61 J/m², or less if those elements reacted in turn", "along (001) this ordered alloy is a stack of pure planes, and the search tried only three of each face's four endings, so which parent compound's layer meets the contact, and a surplus of up to a plane, may come from that limit or from only a slight preference"]}, "run_times": ["structure search with the learned potential PET-MAD, 6 runs (110 to 223 atoms): 330 to 1,309 s each on 16 vCPUs (AMD EPYC, Intel Xeon).", "r²SCAN relaxation in our DFT code, 3 runs (174 to 223 atoms): 504 to 1,004 s each on 16 vCPUs (AMD EPYC).", "r²SCAN single point in our DFT code (174 atoms): 1,380 s on 16 vCPUs (AMD EPYC).", "r²SCAN single point in our DFT code (177 atoms): 321 s on 16 vCPUs (Intel Xeon).", "r²SCAN single point in our DFT code (223 atoms): 315 s on 60 vCPUs (Intel Xeon).", "relaxation of the strained bulk contact with the learned potential PET-MAD, 3 runs (2 atoms): 10 to 25 s each on 4 vCPUs (AMD EPYC, Intel Xeon).", "relaxations of a shaken bulk supercell with the learned potential PET-MAD, 3 runs (64 to 96 atoms): 48 to 70 s each on 16 vCPUs (AMD EPYC, Intel Xeon).", "r²SCAN relaxation of a bulk supercell of the contact in our DFT code, 3 runs (64 to 96 atoms): 46 to 266 s each on 16 vCPUs (AMD EPYC, Intel Xeon).", "r²SCAN single point of a bulk supercell of the contact in our DFT code, 6 runs (64 to 96 atoms): 10 to 250 s each on 16 vCPUs (AMD EPYC, Intel Xeon).", "r²SCAN single points of the bulk references in our DFT code (2 atoms): 8 s on 16 vCPUs (Intel Xeon)."]}